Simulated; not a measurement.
{"formula": "ZnNi2O4", "space_group": "I4_1/a", "property": "band gap", "method": {"name": "HSE06, without phonons or spin–orbit coupling", "program": "dft", "known_error": "In our tests on 44 magnetic insulators of 3d metals, HSE06 missed the measured gap, mostly an edge of absorption, by 0.7 eV on average, and was usually too wide."}, "notes": ["The least direct gap is taken within one spin.", "HSE06's band edges were sought on its k-mesh, at points where the ground state's bands lie at or near their edges, and where its own levels pointed to a narrower gap. So a place that symmetry doesn't fix is usually taken from those bands, and is only rough.", "HSE06 can hold up moments and open a false gap in a compound that is really a metal, as many with one d electron or a mixed valence are.", "Coordinates of k are in the reciprocal axes of the conventional cell.", "The remaining notes are on the crystal's structure and ground state.", "r²SCAN+U can choose the wrong magnetic order, or give one to a crystal that really has none."], "structure": {"origin_choice": 2, "cell": {"a": 5.861, "c": 8.013}, "sites": [["Zn", "4a", 0, 0.25, 0.125], ["Ni", "8d", 0, 0, 0.5], ["O", "16f", 0.0225, 0.0224, 0.7356]], "relaxed_in": "r²SCAN+U (U = 2.4 eV on Ni)", "starting_structure": "a calculated one from the Materials Project"}, "values": {"band_gap_eV": 1.72, "gap_type": "indirect", "valence_top_at": "Γ", "conduction_bottom_at": "near k = (0.69, 0.23, 0.02)", "least_direct_gap_eV": 2.14, "least_direct_gap_at": "near k = (0.27, 0.7, 0.03)", "sizes_of_the_largest_moments_within_atomic_spheres_μB": {"Ni": 0.88}}, "ground_state": {"method": "r²SCAN+U", "program": "dft", "energy_above_hull_meV_per_atom": 0, "band_gap_eV": 0.19, "magnetic_order": "ferromagnetic"}, "notes_on_the_results": {"notes": ["Both edges belong to the majority spin."]}, "run_times": {"this_property": ["HSE06 single point with band energies, 2 runs (14 atoms, 4×4×4 k-mesh, spin-polarised): 2.1 min (bands at 3 k-points) and 5.1 min (bands at 14 k-points) on 16 vCPUs (AMD EPYC)."]}}